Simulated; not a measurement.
{"formula": "C8H8BrNO", "space_group": "P-1", "property": "relaxed structure and formation energy", "method": {"name": "r²SCAN+rVV10", "program": "dft", "known_error": "On molecular and organic crystals with hydrogen in our tests, none with a Hubbard U, it put 14 formation energies 0.1 eV per atom below their measured enthalpies, and made volumes 5% too small, on average. Its competing phases and elements may have used any of our builds. Put on one zero, their energies agreed within 0.13 meV per atom in nine of ten, but about one magnetic run in fifty ended in another state."}, "notes": ["The hull is built from a list of measured and predicted phases of these elements, in the same method. Most of those were relaxed by a learned potential and then loosely by DFT, which in a few left the potential's cell as it was.", "The formation energy leaves out zero-point energy, which matters with so much hydrogen.", "The cohesive energy is relative to free atoms, and not to free molecules.", "An organic compound can lie far above the hull and still keep, since its bonds change only over high barriers.", "The groups are judged by their atoms' distances, and leave out bonds to metals.", "A label such as C1 counts that element's sites, in the structure's order.", "The formation energy is relative to graphite, H₂ molecules, O₂ molecules, N₂ molecules and solid Br₂.", "Our list of phases has no other structure of this formula, so none was compared.", "In a crystal of molecules, the gap in r²SCAN+rVV10 was typically 35 to 45% narrower than by G₀W₀ in our tests."], "structure": {"cell": {"a": 9.109, "b": 9.099, "c": 10.891, "alpha": 100.34, "beta": 102.58, "gamma": 110.54}, "sites": [["C", "2i", 0.0209, 0.1633, 0.3447], ["C", "2i", 0.0329, 0.2006, 0.1243], ["C", "2i", 0.0976, 0.1837, 0.4751], ["C", "2i", 0.113, 0.2139, 0.2609], ["C", "2i", 0.1198, 0.31, 0.0521], ["C", "2i", 0.1875, 0.6071, 0.4977], ["C", "2i", 0.2333, 0.6047, 0.6274], ["C", "2i", 0.2474, 0.7544, 0.4678], ["C", "2i", 0.2685, 0.2529, 0.522], ["C", "2i", 0.2849, 0.2808, 0.3109], ["C", "2i", 0.2954, 0.6193, 0.9177], ["C", "2i", 0.3434, 0.7463, 0.7265], ["C", "2i", 0.3538, 0.8979, 0.5647], ["C", "2i", 0.3633, 0.2992, 0.4407], ["C", "2i", 0.4031, 0.893, 0.693], ["C", "2i", 0.3987, 0.7405, 0.8623], ["H", "2i", 0.0255, 0.1491, 0.5403], ["H", "2i", 0.0415, 0.3671, 0.0097], ["H", "2i", 0.1122, 0.8876, 0.6912], ["H", "2i", 0.1054, 0.4954, 0.4218], ["H", "2i", 0.1397, 0.2391, 0.9699], ["H", "2i", 0.173, 0.5449, 0.8492], ["H", "2i", 0.1846, 0.4897, 0.6506], ["H", "2i", 0.2367, 0.4055, 0.1156], ["H", "2i", 0.2898, 0.9991, 0.0858], ["H", "2i", 0.284, 0.6843, 1.0074], ["H", "2i", 0.2935, 0.0745, 0.9099], ["H", "2i", 0.3546, 0.5391, 0.9447], ["H", "2i", 0.3599, 0.3181, 0.2483], ["H", "2i", 0.3961, 1.0127, 0.5406], ["H", "2i", 0.4839, 1.0056, 0.7686], ["H", "2i", 0.4963, 0.3511, 0.4779], ["O", "2i", 0.1784, 0.9086, 0.0588], ["O", "2i", 0.406, 0.162, 0.9431], ["N", "2i", 0.1156, 0.9079, 0.9305], ["N", "2i", 0.4554, 0.1538, 0.0704], ["Br", "2i", 0.18, 0.7649, 0.293], ["Br", "2i", 0.3729, 0.2889, 0.7026]], "relaxed_in": "r²SCAN+rVV10", "before_relaxation": {"source": "a measured one from the Crystallography Open Database", "space_group": "P-1", "cell": {"a": 9.302, "b": 9.388, "c": 10.974, "alpha": 100.18, "beta": 102.67, "gamma": 111.98}, "sites": [["C", "2i", 0.0213, 0.1682, 0.3443], ["C", "2i", 0.0412, 0.2071, 0.1269], ["C", "2i", 0.0944, 0.1855, 0.4748], ["C", "2i", 0.1176, 0.2187, 0.2638], ["C", "2i", 0.1343, 0.3187, 0.0597], ["C", "2i", 0.1919, 0.6083, 0.4986], ["C", "2i", 0.2405, 0.6081, 0.6277], ["C", "2i", 0.2482, 0.7537, 0.4684], ["C", "2i", 0.264, 0.2505, 0.5241], ["C", "2i", 0.2872, 0.2819, 0.3167], ["C", "2i", 0.299, 0.6262, 0.9171], ["C", "2i", 0.3472, 0.7488, 0.726], ["C", "2i", 0.3516, 0.8951, 0.5653], ["C", "2i", 0.3606, 0.2963, 0.4456], ["C", "2i", 0.4021, 0.8928, 0.6929], ["C", "2i", 0.4038, 0.7455, 0.862], ["H", "2i", 0.0293, 0.1535, 0.5294], ["H", "2i", 0.064, 0.3602, 0.0127], ["H", "2i", 0.0943, 0.8779, 0.6905], ["H", "2i", 0.1217, 0.511, 0.432], ["H", "2i", 0.169, 0.2604, 0.998], ["H", "2i", 0.1885, 0.5676, 0.8551], ["H", "2i", 0.2, 0.51, 0.6493], ["H", "2i", 0.2305, 0.4081, 0.1247], ["H", "2i", 0.263, 0.9684, 0.0918], ["H", "2i", 0.2946, 0.6826, 0.9994], ["H", "2i", 0.3045, 0.0851, 0.9049], ["H", "2i", 0.3455, 0.5507, 0.9329], ["H", "2i", 0.3535, 0.3156, 0.2633], ["H", "2i", 0.388, 0.9938, 0.5441], ["H", "2i", 0.4748, 0.99, 0.7588], ["H", "2i", 0.4759, 0.3372, 0.4797], ["O", "2i", 0.1661, 0.8983, 0.0582], ["O", "2i", 0.4, 0.1561, 0.9438], ["N", "2i", 0.1061, 0.8997, 0.9287], ["N", "2i", 0.4497, 0.1485, 0.0722], ["Br", "2i", 0.1786, 0.7594, 0.2941], ["Br", "2i", 0.3626, 0.2791, 0.703]]}}, "values": {"formation_energy_eV_per_atom": -0.059, "energy_above_hull_meV_per_atom": 333, "cohesive_energy_eV_per_atom": 4.77, "band_gap_eV": 3.3, "gap_is_direct": false, "least_direct_gap_eV": 3.32, "density_g_per_cm3": 1.8, "volume_Å3_per_atom": 10.42, "magnetic_order": "none", "covalent_groups_of_non_metals_per_formula_unit": {"C8H8BrNO": 1}, "dimensions_of_bonding": 0, "is_polar": false, "nearest_neighbours_Å": {"H–O": 0.99, "C–H": 1.08, "C–N": 1.29, "C–C": 1.39, "C–Br": 1.9}, "neighbours": {"C1, C3, C6, C7, C10, C13, C14 and C15": "1 H at 1.08 Å and 2 C at 1.39 to 1.40 Å (C–C–C 119 to 121°)", "C2 and C16": "1 N at 1.29 Å and 2 C at 1.47 to 1.49 Å", "C4 and C12": "3 C at 1.40 to 1.47 Å", "C5 and C11": "3 H at 1.09 Å and 1 C at 1.49 Å", "C8 and C9": "2 C at 1.39 Å (121° apart) and 1 Br at 1.90 Å", "H1, H2, H3, H4, H5, H6, H7, H8, H10, H12, H13, H14, H15 and H16": "1 C at 1.08 to 1.09 Å", "H9": "1 O at 1.00 Å, facing 1 N at 1.73 Å (O–H···N 158°)", "H11": "1 O at 0.99 Å, facing 1 N at 1.88 Å (O–H···N 152°)", "O1 and O2": "1 H at 0.99 to 1.00 Å and 1 N at 1.39 Å", "N1 and N2": "1 C at 1.29 Å and 1 O at 1.39 Å (C–N–O 112 to 114°)", "Br1 and Br2": "1 C at 1.90 Å"}, "lowest_mixture_of_other_formulas": [{"formula": "C", "share_of_atoms": 0.395}, {"formula": "NH4Br", "space_group": "P-43m", "share_of_atoms": 0.316, "formation_energy_eV_per_atom": -0.6, "structure_is_from": "the Materials Project"}, {"formula": "H2O", "space_group": "R-3", "share_of_atoms": 0.158, "formation_energy_eV_per_atom": -1.067, "structure_is_from": "the Materials Project"}, {"formula": "CH4", "space_group": "I-43m", "share_of_atoms": 0.132, "formation_energy_eV_per_atom": -0.258, "structure_is_from": "the Materials Project"}], "energy_above_that_mixture_meV_per_atom": 333}, "measured": ["Measured at 90 K: a = 9.302 Å, b = 9.388 Å, c = 10.974 Å, α = 100.18°, β = 102.67° and γ = 111.98° (Journal of Organic Chemistry, 2013; COD 4027895). The relaxed volume is 4.7% smaller. In the measured cell, the relaxed fractional coordinates put every atom but H within 0.13 Å of its measured place, and every H within 0.34 Å. A measured place of H is often rough, above all where it was found with X-rays, which hardly see H and put it too near the atom that it is bonded to."], "notes_on_the_results": {"notes": ["DFT reaches this structure both by itself and after a learned potential has taken the relaxation's first steps. No distortion of lower symmetry was looked for, except any that an order of spins or orbitals brings, so the crystal may be unstable against one.", "The strongest bonds, judged by their lengths, form separate C₈H₈ONBr groups, and the shortest contact between those is H–N at 1.73 Å. Between atoms other than H it is O–N at 2.68 Å.", "No moments survive from a start with parallel spins.", "The band gap is indirect, from the zone-boundary point k = (0, 0.5, −0.5) to a point near k = (0.17, 0.33, 0.06). The least direct gap lies at a point near k = (0.11, 0.39, 0.22). Here k is in the reciprocal axes of the conventional cell."]}, "run_times": {"relaxation_and_ground_state": ["The learned potential PET-MAD, first guess at the structure, which DFT may not use (76 atoms): 58 s on 4 vCPUs (Intel Xeon).", "r²SCAN+rVV10 single point, 2 runs (76 atoms, 18 k-points, spin-polarised): 22 to 23 s each on 16 vCPUs (AMD EPYC).", "r²SCAN+rVV10 relaxation, 4 runs (76 atoms): from 14 s (18 k-points, 2 steps) to 68 s (18 k-points, 15 steps) on 16 vCPUs, summing to 2.2 min.", "r²SCAN+rVV10 single point with band energies, 2 runs (76 atoms, 18 k-points): 30 s (bands at 45 k-points) and 47 s (bands at 67 k-points) on 16 vCPUs (AMD EPYC).", "Together these used 71 vCPU-minutes."]}}